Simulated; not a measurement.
{"formula": "In5GaSn2", "space_group": "Pbam", "property": "orbital make-up of the electronic states", "method": {"name": "r²SCAN, with Löwdin's projections of the states", "program": "our DFT code", "known_error": "In our tests on 61 crystals, our DFT code and VASP agreed within 0.05 eV on a centre and 1 point on a share nine times in ten, but another choice of orbitals often changes a share by 10 to 60% of itself, and typically moves a centre by 0.1 eV, or by 0.3 for an early metal's d and 0.7 for a metal's p."}, "notes": ["Our DFT code projects the states on free atoms' orbitals, made orthogonal by Löwdin's method, and our own script averages over energy, so counts and shares are approximate.", "A shell's centre is the mean energy of the middle 80% of its filled states, over all its element's atoms, and its marks are the means around their 10% and 90% points. Its count includes its share of the bonds, so a formally empty shell has one too.", "Energies are from the Fermi level, and states are counted down to −17 eV. A shell may have gaps between its marks, so its centre is a mean and needn't be a level. Weight in a distant band can pull a mark far out, and the centre too.", "Densities of states are of both spins, and are converged to about 5%, except beside narrow peaks and in dips. Those at the Fermi level are averaged over about 0.1 eV, so beside a steep edge they take in its tail.", "The rest of the states lies in shells that aren't named, such as most elements' outer s, or in no orbital, as between the atoms.", "These states are calculated without spin–orbit coupling, which would split In 5p and Sn 5p.", "The remaining notes are on the crystal's structure and ground state.", "r²SCAN puts grey tin, the reference for Sn, about 0.1 eV per atom too far below white tin, the metal (against the real difference in Mehl et al., arXiv:2010.07168). So a metal's formation energy can be about 0.1 eV too high for each Sn atom, as our fit to measured intermetallics also finds, with a wide scatter. That changes its energy above the hull only where elemental Sn is a competing phase."], "values": {"filled_shells": {"In 5s": {"electrons_per_atom": 1.3, "centre_eV": -4.44, "lower_mark_eV": -8.3, "upper_mark_eV": -1.0}, "In 5p": {"electrons_per_atom": 1.7, "centre_eV": -3.78, "lower_mark_eV": -8.5, "upper_mark_eV": -0.6}, "Ga 4s": {"electrons_per_atom": 1.4, "centre_eV": -5.24, "lower_mark_eV": -9.5, "upper_mark_eV": -1.3}, "Ga 4p": {"electrons_per_atom": 1.8, "centre_eV": -3.95, "lower_mark_eV": -8.8, "upper_mark_eV": -0.6}, "Sn 5s": {"electrons_per_atom": 1.6, "centre_eV": -6.42, "lower_mark_eV": -9.8, "upper_mark_eV": -1.9}, "Sn 5p": {"electrons_per_atom": 2.3, "centre_eV": -3.16, "lower_mark_eV": -7.7, "upper_mark_eV": -0.5}}, "states_at_the_fermi_level_per_eV_per_atom": 0.47, "mean_states_per_eV_per_atom_in_ranges_from_the_fermi_level": {"−1.5 to 0 eV": 0.45, "−0.3 to 0 eV": 0.44, "0 to 0.3 eV": 0.46, "0 to 1.5 eV": 0.46}, "shares_at_the_fermi_level_percent": {"In 5p": 39, "Sn 5p": 25, "In 5s": 18, "Ga 4p": 8, "Sn 5s": 5, "Ga 4s": 3, "the rest": 3}, "states_at_the_fermi_level_per_eV_per_atom_of_its_element": {"In 5s": 0.13, "In 5p": 0.29, "Ga 4s": 0.12, "Ga 4p": 0.28, "Sn 5s": 0.088, "Sn 5p": 0.46}}, "structure": {"cell": {"a": 8.479, "b": 14.364, "c": 3.361}, "sites": [["In", "2a", 0, 0, 0], ["In", "4g", -0.0047, 0.2324, 0], ["In", "4h", 0.2205, 0.3798, 0.5], ["Ga", "2c", 0, 0.5, 0], ["Sn", "4h", 0.2255, 0.6162, 0.5]], "relaxed_in": "r²SCAN", "starting_structure": "a calculated one from the Alexandria database"}, "ground_state": {"method": "r²SCAN", "program": "our DFT code", "energy_above_hull_meV_per_atom": 94, "magnetic_order": "none"}, "notes_on_the_results": {"notes": ["Within 1.5 eV of the Fermi level the density of states, per eV and atom and averaged over about 0.1 eV, is highest (0.50) at −0.95 eV. Within 1.5 eV of the Fermi level it is lowest (0.41) at −1.25 eV."]}, "run_times": {"this_property": ["Our DFT code, r²SCAN single point with density of states (16 atoms, 165 k-points, 800-point k-mesh for the density of states): 66 s on 16 vCPUs (AMD EPYC)."]}}